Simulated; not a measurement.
{"formula": "TlLuBeS3", "space_group": "Cmcm", "property": "refractive index and optical absorption", "method": {"name": "r²SCAN by independent particles, moved to HSE06's gap, without excitons, local fields, phonons or spin–orbit coupling", "program": "dft", "known_error": "In our tests on 54 crystals with direct gaps over 1.2 eV, it missed the refractive index measured below the gap by 3% on average, while Abbe numbers were about a quarter too high, and absorption near the edge was often only half the measured."}, "notes": ["If p, d or f levels of Tl form a band edge, spin–orbit coupling mixes them, which can brighten a weak or forbidden transition, though not one that parity forbids, and can shrink the spread between polarisations.", "The onsets share the error of HSE06's gap. In our tests on 56 compounds of Tl, Pb or Bi, HSE06 without spin–orbit coupling missed the measured gap by 0.5 eV on average, and was usually too wide.", "Coordinates of k are in the reciprocal axes of the conventional cell.", "The remaining notes are on the crystal's structure and ground state.", "The gap in r²SCAN is typically 20 to 30% too narrow, by our tests.", "With spin–orbit coupling a gap in r²SCAN is usually too narrow, so it needn't be nearer the real one than the gap without."], "structure": {"cell": {"a": 3.772, "b": 14.336, "c": 10.195}, "sites": [["Tl", "4c", 0, 0.2533, 0.25], ["Lu", "4a", 0, 0, 0], ["Be", "4c", 0, 0.5387, 0.25], ["S", "4c", 0, 0.9487, 0.25], ["S", "8f", 0, 0.3823, 0.5776]], "relaxed_in": "r²SCAN", "starting_structure": "a calculated one from the Open Quantum Materials Database"}, "values": {"refractive_index_at_long_wavelengths": 2.4, "electronic_permittivity": 5.77, "refractive_index_at_589_nm": 2.53, "refractive_index_at_589_nm_by_polarisation": {"along a": 2.56, "along b": 2.52, "along c": 2.49}, "birefringence_at_long_wavelengths": 0.053, "birefringence_at_589_nm": 0.065, "abbe_number": 15, "onset_of_direct_absorption_at_1_per_μm_eV": 3.51, "onset_above_band_gap_eV": 0.47, "onset_of_direct_absorption_at_10_per_μm_eV": 3.97, "direct_absorption_at_589_nm_per_μm": 0, "efficiency_of_an_ideal_solar_cell_0.5_μm_thick_by_direct_absorption_percent": 1.1}, "ground_state": {"method": "r²SCAN", "program": "dft", "energy_above_hull_meV_per_atom": 60, "magnetic_order": "none"}, "notes_on_the_results": {"notes": ["Every transition is moved up by 0.47 eV, which makes the least direct gap 3.31 eV, as in HSE06. The band gap in HSE06 is 3.04 eV, and without phonons nothing is absorbed between the two.", "The transition across r²SCAN's least direct gap, at the zone-boundary point k = (0, 1, 0), is weak: its Kane energy 2|p|²/m is 0.10 eV, as a mean over polarisations (0.00 along a, 0.31 along b and 0.00 along c). The first transition at that point whose mean Kane energy is 1 eV or more lies 0.17 eV higher.", "Some polarisation reaches 1 per μm at 3.48 eV, and at 3.80 eV all of them do, a spread of 0.32 eV. By axis, it is first reached at 3.80 eV along a, 3.55 eV along b and 3.48 eV along c.", "Up to 10 eV, the mean ε₂, smoothed by 0.1 eV, has a peak of 12 at 6.0 eV.", "Sunlight (AM1.5G) offers 1.6 mA/cm² above the band gap of 3.04 eV, of which a film 500 nm thick on a mirror, with no reflection at its front, absorbs 0.4 by direct transitions. With only the radiative loss of a perfect absorber with that gap, a film's efficiency would be 1.1%.", "Spin–orbit coupling, which is left out, narrows the band gap by 0.30 eV, but hardly changes the least direct one."]}, "run_times": {"this_property": ["HSE06 single point with band energies (12 atoms, 48 k-points, bands at 2 k-points): 29 s on 16 vCPUs (Intel Xeon).", "r²SCAN single point with independent-particle optics (12 atoms, 81 k-points, 120 bands, k·p interpolation between the k-points): 71 s on 4 vCPUs (Intel Xeon).", "r²SCAN single point with independent-particle optics (12 atoms, 81 k-points, 1 k-point for the optics, 34 empty bands): 22 s on 4 vCPUs (Intel Xeon).", "Together these used 14 vCPU-minutes."]}}